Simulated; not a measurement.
{"material": "amorphous Ga₀.₇Zr₀.₃O₁.₆₅ on 4H-SiC", "family": "amorphous insulators on GaN and silicon carbide", "design": {"channel": "4H-SiC", "host": "Ga", "guest": "Zr", "share": 0.3, "nitrogen": 0}, "what": "one periodic stack of amorphous Ga₀.₇Zr₀.₃O₁.₆₅ and 4H-SiC(0001), with two interfaces", "formula": "Ga28Zr12C120H24O78Si120", "method": "Quenched from the melt with the learned potential PET-MAD, and partly relaxed in r²SCAN with the channel's inner planes held. The barriers use this stack's line-up, HSE06 edges for the channel, and dielectric-dependent PBE0 edges for the vibrating glass. The channel is two mirrored halves, whose backs are capped with hydrogen and face each other across a gap.", "check_against_measurements": {"summary": "Barriers for holes were compared with 18 photoemission values from three groups, mostly of simple oxides on GaN. A change of insulator within one group's values was 0.63 eV off, against 1.03 eV for predicting no change, but among the metal oxides alone it was hardly better than predicting no change. Barriers for electrons failed the same check (1.6 eV off, no better than no change), and oxynitrides, the interface's own dipole and the other properties are unchecked.", "properties": {"barrier for holes": {"bar": "missed, with an error in a change of 0.63 eV, where 0.5 was allowed and predicting no change gives 1.03", "least_change_taken_as_resolved": "0.65 eV"}}, "failed": {"barrier for electrons": "an error in a change of 1.63 eV, against a bar of 0.50 and 1.60 for predicting no change"}}, "known_limit": "Against 12 measured cases on GaN and SiC, ten of this method's conduction edges were within about 0.8 eV, as often high as low. MgO's was about 3 eV too low, and that of an oxide of Al and Ti 1.5 eV too high. So a change in the barrier for electrons between insulators was no better than predicting none.", "caveats": ["By our own rule, a cell is partly crystallised if its cations' strongest Bragg peak is over half a perfect crystal's. Glassy ones have 0.15 to 0.4 of it, and some lie between.", "The hybrid's gaps of these glasses can miss those of real films by about 2 eV either way. Silica's is 9.9 eV against a measured 8.9 (Afanas'ev and Stesmans, 2000), and MgO's barriers on GaN are 2.3 eV for holes and 0.1 for electrons, against a measured 1.2 and 2.8 (Supardan and colleagues, 2019)."], "quench_ps": 13.8, "partly_crystallised": false, "strongest_bragg_peak_of_the_cations": 0.244, "barriers_ev": {"electrons": -0.806, "holes": 2.971}, "r2scan_gap_at_one_k_point_ev": 1.604, "largest_force_left_ev_angstrom": 0.069, "structure_from_learned_potential": {"lattice_angstrom": [[9.228, 5.328, 0.0], [-9.228, 5.328, 0.0], [0.0, 0.0, 45.622]], "sites_fractional": [["Si", 0.9982, 0.5023, 0.6], ["Si", 0.1654, 0.8313, 0.6015], ["Si", 0.9948, 0.0001, 0.6018], ["Si", 0.1621, 0.3332, 0.6017], ["Si", 0.332, 0.6673, 0.5996], ["Si", 0.3337, 0.1695, 0.6014], ["Si", 0.4966, 0.5025, 0.601], ["Si", 0.6652, 0.8362, 0.6009], ["Si", 0.4986, 0.0001, 0.601], ["Si", 0.6656, 0.3399, 0.6], ["Si", 0.8303, 0.6702, 0.601], ["Si", 0.8293, 0.1701, 0.5997], ["C", 0.1657, 0.6674, 0.5862], ["C", 0.3319, 0.0006, 0.588], ["C", 0.165, 0.1666, 0.5882], ["C", 0.3292, 0.4991, 0.5871], ["C", 0.4992, 0.8352, 0.5867], ["C", 0.4973, 0.3354, 0.5867], ["C", 0.6645, 0.6689, 0.5871], ["C", 0.8312, 0.0028, 0.5867], ["C", 0.6625, 0.1686, 0.587], ["C", 0.8324, 0.5043, 0.5865], ["C", 0.9997, 0.8352, 0.5877], ["C", 0.9978, 0.3347, 0.5868], ["Si", 0.1664, 0.6668, 0.5453], ["Si", 0.3329, 1.0, 0.546], ["Si", 0.1664, 0.1665, 0.5462], ["Si", 0.3324, 0.4994, 0.5457], ["Si", 0.5001, 0.8338, 0.5455], ["Si", 0.4993, 0.3336, 0.5456], ["Si", 0.6663, 0.667, 0.5458], ["Si", 0.8331, 0.0003, 0.5456], ["Si", 0.6656, 0.1667, 0.5456], ["Si", 0.8332, 0.5011, 0.5455], ["Si", 0.0001, 0.8337, 0.546], ["Si", 0.9999, 0.3336, 0.5456], ["C", 0.1667, 0.5, 0.5318], ["C", 0.3333, 0.8333, 0.5318], ["C", 0.1667, 1.0, 0.5318], ["C", 0.3333, 0.3333, 0.5318], ["C", 0.5, 0.6667, 0.5318], ["C", 0.5, 0.1667, 0.5318], ["C", 0.6667, 0.5, 0.5318], ["C", 0.8333, 0.8333, 0.5318], ["C", 0.6667, 1.0, 0.5318], ["C", 0.8333, 0.3333, 0.5318], ["C", 0.0, 0.6667, 0.5318], ["C", 0.0, 0.1667, 0.5318], ["Si", 0.1667, 0.5, 0.4903], ["Si", 0.3333, 0.8333, 0.4903], ["Si", 0.1667, 1.0, 0.4903], ["Si", 0.3333, 0.3333, 0.4903], ["Si", 0.5, 0.6667, 0.4903], ["Si", 0.5, 0.1667, 0.4903], ["Si", 0.6667, 0.5, 0.4903], ["Si", 0.8333, 0.8333, 0.4903], ["Si", 0.6667, 1.0, 0.4903], ["Si", 0.8333, 0.3333, 0.4903], ["Si", 0.0, 0.6667, 0.4903], ["Si", 0.0, 0.1667, 0.4903], ["C", 0.1667, 0.6667, 0.4765], ["C", 0.3333, 0.0, 0.4765], ["C", 0.1667, 0.1667, 0.4765], ["C", 0.3333, 0.5, 0.4765], ["C", 0.5, 0.8333, 0.4765], ["C", 0.5, 0.3333, 0.4765], ["C", 0.6667, 0.6667, 0.4765], ["C", 0.8333, 0.0, 0.4765], ["C", 0.6667, 0.1667, 0.4765], ["C", 0.8333, 0.5, 0.4765], ["C", 0.0, 0.8333, 0.4765], ["C", 0.0, 0.3333, 0.4765], ["Si", 0.1667, 0.6667, 0.4351], ["Si", 0.3333, 0.0, 0.4351], ["Si", 0.1667, 0.1667, 0.4351], ["Si", 0.3333, 0.5, 0.4351], ["Si", 0.5, 0.8333, 0.4351], ["Si", 0.5, 0.3333, 0.4351], ["Si", 0.6667, 0.6667, 0.4351], ["Si", 0.8333, 0.0, 0.4351], ["Si", 0.6667, 0.1667, 0.4351], ["Si", 0.8333, 0.5, 0.4351], ["Si", 0.0, 0.8333, 0.4351], ["Si", 0.0, 0.3333, 0.4351], ["C", 1.0, 0.5, 0.4214], ["C", 0.1667, 0.8333, 0.4214], ["C", 0.0, 0.0, 0.4214], ["C", 0.1667, 0.3333, 0.4214], ["C", 0.3333, 0.6667, 0.4214], ["C", 0.3333, 0.1667, 0.4214], ["C", 0.5, 0.5, 0.4214], ["C", 0.6667, 0.8333, 0.4214], ["C", 0.5, 1.0, 0.4214], ["C", 0.6667, 0.3333, 0.4214], ["C", 0.8333, 0.6667, 0.4214], ["C", 0.8333, 0.1667, 0.4214], ["Si", 1.0, 0.5, 0.3799], ["Si", 0.1667, 0.8333, 0.3799], ["Si", 0.0, 0.0, 0.3799], ["Si", 0.1667, 0.3333, 0.3799], ["Si", 0.3333, 0.6667, 0.3799], ["Si", 0.3333, 0.1667, 0.3799], ["Si", 0.5, 0.5, 0.3799], ["Si", 0.6667, 0.8333, 0.3799], ["Si", 0.5, 1.0, 0.3799], ["Si", 0.6667, 0.3333, 0.3799], ["Si", 0.8333, 0.6667, 0.3799], ["Si", 0.8333, 0.1667, 0.3799], ["C", 0.1667, 0.6667, 0.3661], ["C", 0.3333, 0.0, 0.3661], ["C", 0.1667, 0.1667, 0.3661], ["C", 0.3333, 0.5, 0.3661], ["C", 0.5, 0.8333, 0.3661], ["C", 0.5, 0.3333, 0.3661], ["C", 0.6667, 0.6667, 0.3661], ["C", 0.8333, 0.0, 0.3661], ["C", 0.6667, 0.1667, 0.3661], ["C", 0.8333, 0.5, 0.3661], ["C", 0.0, 0.8333, 0.3661], ["C", 0.0, 0.3333, 0.3661], ["H", 0.1667, 0.6667, 0.3426], ["H", 0.3333, 0.0, 0.3426], ["H", 0.1667, 0.1667, 0.3426], ["H", 0.3333, 0.5, 0.3426], ["H", 0.5, 0.8333, 0.3426], ["H", 0.5, 0.3333, 0.3426], ["H", 0.6667, 0.6667, 0.3426], ["H", 0.8333, 0.0, 0.3426], ["H", 0.6667, 0.1667, 0.3426], ["H", 0.8333, 0.5, 0.3426], ["H", 0.0, 0.8333, 0.3426], ["H", 0.0, 0.3333, 0.3426], ["Si", 0.0057, 0.5054, 0.9991], ["Si", 0.1675, 0.8378, 0.0002], ["Si", 0.0032, 0.0062, 0.9999], ["Si", 0.1671, 0.3363, 0.9991], ["Si", 0.3329, 0.6745, 0.9978], ["Si", 0.3356, 0.172, 0.0007], ["Si", 0.5008, 0.5047, 0.9997], ["Si", 0.6662, 0.8379, 0.0002], ["Si", 0.5044, 0.008, 0.9979], ["Si", 0.6675, 0.3378, 0.0003], ["Si", 0.8336, 0.6735, 0.0001], ["Si", 0.8368, 0.1722, 0.0001], ["C", 0.1671, 0.6709, 0.0141], ["C", 0.3361, 0.0042, 0.0131], ["C", 0.1676, 0.1709, 0.014], ["C", 0.3335, 0.5049, 0.0122], ["C", 0.5001, 0.839, 0.0128], ["C", 0.5025, 0.3383, 0.0141], ["C", 0.6672, 0.6706, 0.0143], ["C", 0.836, 0.0049, 0.0137], ["C", 0.6696, 0.1724, 0.0135], ["C", 0.8361, 0.5056, 0.0124], ["C", 0.0002, 0.8382, 0.0136], ["C", 0.0026, 0.3382, 0.0136], ["Si", 0.1669, 0.6672, 0.0549], ["Si", 0.3342, 0.0004, 0.0547], ["Si", 0.1665, 0.1673, 0.0552], ["Si", 0.3332, 0.5011, 0.0543], ["Si", 0.4995, 0.8342, 0.0544], ["Si", 0.5006, 0.3342, 0.0552], ["Si", 0.6666, 0.6672, 0.0552], ["Si", 0.8339, 0.0009, 0.055], ["Si", 0.6668, 0.1673, 0.0549], ["Si", 0.834, 0.5011, 0.0547], ["Si", 0.9997, 0.834, 0.0551], ["Si", 0.0008, 0.3344, 0.055], ["C", 0.1667, 0.5, 0.0689], ["C", 0.3333, 0.8333, 0.0689], ["C", 0.1667, 1.0, 0.0689], ["C", 0.3333, 0.3333, 0.0689], ["C", 0.5, 0.6667, 0.0689], ["C", 0.5, 0.1667, 0.0689], ["C", 0.6667, 0.5, 0.0689], ["C", 0.8333, 0.8333, 0.0689], ["C", 0.6667, 1.0, 0.0689], ["C", 0.8333, 0.3333, 0.0689], ["C", 0.0, 0.6667, 0.0689], ["C", 0.0, 0.1667, 0.0689], ["Si", 0.1667, 0.5, 0.1104], ["Si", 0.3333, 0.8333, 0.1104], ["Si", 0.1667, 1.0, 0.1104], ["Si", 0.3333, 0.3333, 0.1104], ["Si", 0.5, 0.6667, 0.1104], ["Si", 0.5, 0.1667, 0.1104], ["Si", 0.6667, 0.5, 0.1104], ["Si", 0.8333, 0.8333, 0.1104], ["Si", 0.6667, 1.0, 0.1104], ["Si", 0.8333, 0.3333, 0.1104], ["Si", 0.0, 0.6667, 0.1104], ["Si", 0.0, 0.1667, 0.1104], ["C", 0.1667, 0.6667, 0.1242], ["C", 0.3333, 0.0, 0.1242], ["C", 0.1667, 0.1667, 0.1242], ["C", 0.3333, 0.5, 0.1242], ["C", 0.5, 0.8333, 0.1242], ["C", 0.5, 0.3333, 0.1242], ["C", 0.6667, 0.6667, 0.1242], ["C", 0.8333, 0.0, 0.1242], ["C", 0.6667, 0.1667, 0.1242], ["C", 0.8333, 0.5, 0.1242], ["C", 0.0, 0.8333, 0.1242], ["C", 0.0, 0.3333, 0.1242], ["Si", 0.1667, 0.6667, 0.1656], ["Si", 0.3333, 0.0, 0.1656], ["Si", 0.1667, 0.1667, 0.1656], ["Si", 0.3333, 0.5, 0.1656], ["Si", 0.5, 0.8333, 0.1656], ["Si", 0.5, 0.3333, 0.1656], ["Si", 0.6667, 0.6667, 0.1656], ["Si", 0.8333, 0.0, 0.1656], ["Si", 0.6667, 0.1667, 0.1656], ["Si", 0.8333, 0.5, 0.1656], ["Si", 0.0, 0.8333, 0.1656], ["Si", 0.0, 0.3333, 0.1656], ["C", 1.0, 0.5, 0.1792], ["C", 0.1667, 0.8333, 0.1792], ["C", 0.0, 0.0, 0.1792], ["C", 0.1667, 0.3333, 0.1792], ["C", 0.3333, 0.6667, 0.1792], ["C", 0.3333, 0.1667, 0.1792], ["C", 0.5, 0.5, 0.1792], ["C", 0.6667, 0.8333, 0.1792], ["C", 0.5, 1.0, 0.1792], ["C", 0.6667, 0.3333, 0.1792], ["C", 0.8333, 0.6667, 0.1792], ["C", 0.8333, 0.1667, 0.1792], ["Si", 1.0, 0.5, 0.2208], ["Si", 0.1667, 0.8333, 0.2208], ["Si", 0.0, 0.0, 0.2208], ["Si", 0.1667, 0.3333, 0.2208], ["Si", 0.3333, 0.6667, 0.2208], ["Si", 0.3333, 0.1667, 0.2208], ["Si", 0.5, 0.5, 0.2208], ["Si", 0.6667, 0.8333, 0.2208], ["Si", 0.5, 1.0, 0.2208], ["Si", 0.6667, 0.3333, 0.2208], ["Si", 0.8333, 0.6667, 0.2208], ["Si", 0.8333, 0.1667, 0.2208], ["C", 0.1667, 0.6667, 0.2346], ["C", 0.3333, 0.0, 0.2346], ["C", 0.1667, 0.1667, 0.2346], ["C", 0.3333, 0.5, 0.2346], ["C", 0.5, 0.8333, 0.2346], ["C", 0.5, 0.3333, 0.2346], ["C", 0.6667, 0.6667, 0.2346], ["C", 0.8333, 0.0, 0.2346], ["C", 0.6667, 0.1667, 0.2346], ["C", 0.8333, 0.5, 0.2346], ["C", 0.0, 0.8333, 0.2346], ["C", 0.0, 0.3333, 0.2346], ["H", 0.1667, 0.6667, 0.258], ["H", 0.3333, 0.0, 0.258], ["H", 0.1667, 0.1667, 0.258], ["H", 0.3333, 0.5, 0.258], ["H", 0.5, 0.8333, 0.258], ["H", 0.5, 0.3333, 0.258], ["H", 0.6667, 0.6667, 0.258], ["H", 0.8333, 0.0, 0.258], ["H", 0.6667, 0.1667, 0.258], ["H", 0.8333, 0.5, 0.258], ["H", 0.0, 0.8333, 0.258], ["H", 0.0, 0.3333, 0.258], ["O", 0.1698, 0.8149, 0.6375], ["Zr", 0.961, 0.631, 0.6645], ["O", 0.3581, 0.3339, 0.9087], ["O", 0.7977, 0.8661, 0.9085], ["O", 0.9983, 0.7101, 0.7477], ["O", 0.278, 0.0283, 0.6894], ["O", 0.3904, 0.1185, 0.8054], ["O", 0.7972, 0.1791, 0.7347], ["O", 0.1246, 0.2978, 0.7367], ["O", 0.1372, 0.6007, 0.8483], ["O", 0.2907, 0.862, 0.7371], ["O", 0.8457, 0.3213, 0.9201], ["O", 0.8577, 0.0278, 0.7721], ["Ga", 0.6798, 0.1802, 0.9432], ["O", 0.8023, 0.6981, 0.8617], ["Zr", 0.933, 0.4297, 0.8296], ["O", 0.0782, 0.0173, 0.7421], ["O", 0.4971, 0.9925, 0.6378], ["Ga", 0.4875, 0.9284, 0.7313], ["O", 0.8218, 0.1795, 0.6357], ["O", 0.152, 0.3189, 0.9629], ["Zr", 0.3764, 0.0184, 0.887], ["O", 0.2354, 0.4197, 0.8593], ["O", 0.3492, 0.1782, 0.638], ["Ga", 0.4434, 0.5249, 0.6729], ["Ga", 0.8584, 0.7483, 0.824], ["Ga", 0.9845, 0.2271, 0.6607], ["O", 0.4875, 0.6163, 0.8766], ["O", 0.8347, 0.684, 0.6373], ["O", 0.1634, 0.5127, 0.913], ["O", 0.6642, 0.5997, 0.7508], ["Ga", 0.2145, 0.0775, 0.827], ["Ga", 0.5343, 0.2871, 0.6629], ["O", 0.1422, 0.7044, 0.6906], ["Ga", 0.6408, 0.7305, 0.7267], ["O", 0.5354, 0.069, 0.7601], ["O", 0.0265, 0.3885, 0.798], ["Zr", 0.1276, 0.8918, 0.716], ["O", 0.4198, 0.3403, 0.6848], ["Ga", 0.1543, 0.4608, 0.7124], ["O", 0.3294, 0.1811, 0.9656], ["Ga", 0.1625, 0.7033, 0.7596], ["O", 0.8409, 0.1846, 0.964], ["Ga", 0.6599, 0.5033, 0.9468], ["O", 0.9131, 0.2565, 0.858], ["O", 0.2454, 0.7983, 0.7947], ["Zr", 0.2843, 0.6112, 0.88], ["Ga", 0.7726, 0.2544, 0.8844], ["O", 0.4703, 0.2228, 0.8607], ["Ga", 0.8139, 0.5716, 0.7373], ["O", 0.7086, 0.7486, 0.8025], ["Ga", 0.0159, 0.3432, 0.9384], ["O", 0.3185, 0.6859, 0.9628], ["O", 0.822, 0.6776, 0.963], ["Ga", 0.4277, 0.9715, 0.7942], ["O", 0.506, 0.9125, 0.6917], ["O", 0.3132, 0.5701, 0.6897], ["O", 0.9473, 0.6347, 0.8183], ["O", 0.7574, 0.3847, 0.7463], ["Ga", 0.0731, 0.2446, 0.8719], ["O", 0.0205, 0.5061, 0.9628], ["O", 0.3243, 0.8076, 0.8975], ["O", 0.9769, 0.995, 0.6374], ["Zr", 0.9328, 0.0994, 0.7236], ["Ga", 0.7195, 0.2253, 0.7678], ["O", 0.5631, 0.9348, 0.8101], ["Ga", 0.0265, 0.0263, 0.7801], ["O", 0.0467, 0.2119, 0.9113], ["O", 0.6741, 0.8422, 0.965], ["O", 0.6719, 0.3574, 0.6353], ["O", 0.5968, 0.1212, 0.9016], ["Ga", 0.5551, 0.2742, 0.8234], ["O", 0.4934, 0.5022, 0.6362], ["O", 0.5518, 0.4439, 0.8208], ["Zr", 0.188, 0.382, 0.7773], ["O", 0.813, 0.0567, 0.6812], ["Ga", 0.2453, 0.1675, 0.673], ["O", 0.6763, 0.5377, 0.9072], ["O", 0.1567, 0.8314, 0.9647], ["O", 0.01, 0.6683, 0.9073], ["O", 0.5226, 0.0336, 0.9624], ["Zr", 0.1662, 0.6976, 0.936], ["Ga", 0.6728, 0.8941, 0.7861], ["Zr", 0.4027, 0.3784, 0.8688], ["O", 0.6712, 0.8434, 0.6367], ["O", 0.9708, 0.8124, 0.6848], ["Ga", 0.7977, 0.3253, 0.7083], ["O", 0.1488, 0.3235, 0.6375], ["Ga", 0.5695, 0.5607, 0.7894], ["O", 0.7885, 0.4151, 0.8639], ["Zr", 0.2027, 0.1756, 0.9339], ["O", 0.0046, 0.0041, 0.9628], ["O", 0.2407, 0.9317, 0.8488], ["Zr", 0.321, 0.7946, 0.6656], ["Zr", 0.8161, 0.8575, 0.6679], ["O", 0.6353, 0.2112, 0.6847], ["O", 0.6176, 0.6718, 0.6883], ["O", 0.5644, 0.82, 0.7497], ["Ga", 0.831, 0.8587, 0.9465], ["O", 0.6685, 0.3436, 0.9629], ["O", 0.1652, 0.5439, 0.7488], ["Ga", 0.6532, 0.0637, 0.665], ["O", 0.994, 0.5101, 0.6354], ["O", 0.8218, 0.5139, 0.6979], ["Ga", 0.8487, 0.5812, 0.8869], ["O", 0.5085, 0.5033, 0.9641], ["O", 0.3385, 0.6757, 0.6353], ["Ga", 0.1439, 0.7581, 0.8299], ["O", 0.0273, 0.92, 0.8121], ["O", 0.2449, 0.0344, 0.9117], ["O", 0.1715, 0.1968, 0.7965], ["O", 0.3908, 0.5264, 0.7818], ["O", 0.7236, 0.2875, 0.8068], ["O", 0.9787, 0.3561, 0.6912], ["Ga", 0.6742, 0.706, 0.89], ["O", 0.1938, 0.1731, 0.8585], ["O", 0.0781, 0.1531, 0.6863], ["O", 0.8186, 0.8829, 0.7163]]}, "structure_after_r2scan": {"lattice_angstrom": [[9.228, 5.328, 0.0], [-9.228, 5.328, 0.0], [0.0, 0.0, 45.622]], "sites_fractional": [["Si", 0.9998, 0.4988, 0.5994], ["Si", 0.164, 0.8293, 0.6005], ["Si", 0.9959, 0.9985, 0.6015], ["Si", 0.164, 0.3309, 0.602], ["Si", 0.332, 0.6668, 0.6007], ["Si", 0.3345, 0.1656, 0.6011], ["Si", 0.4961, 0.4987, 0.6015], ["Si", 0.6657, 0.8353, 0.6015], ["Si", 0.5, 0.0001, 0.6004], ["Si", 0.6678, 0.3381, 0.6001], ["Si", 0.8312, 0.6676, 0.6007], ["Si", 0.8314, 0.1671, 0.5999], ["C", 0.1661, 0.6657, 0.5862], ["C", 0.3321, 0.998, 0.5876], ["C", 0.1663, 0.1646, 0.5882], ["C", 0.3301, 0.4987, 0.5878], ["C", 0.4999, 0.8338, 0.5872], ["C", 0.4985, 0.3332, 0.5871], ["C", 0.6643, 0.667, 0.5879], ["C", 0.8317, 0.0001, 0.5867], ["C", 0.6651, 0.1679, 0.5872], ["C", 0.8337, 0.5027, 0.5866], ["C", 0.9988, 0.8335, 0.5875], ["C", 0.999, 0.3317, 0.5868], ["Si", 0.1667, 0.6664, 0.5453], ["Si", 0.333, 0.9994, 0.5457], ["Si", 0.1667, 0.1662, 0.5461], ["Si", 0.3323, 0.4995, 0.546], ["Si", 0.5002, 0.8334, 0.5456], ["Si", 0.4994, 0.3333, 0.5457], ["Si", 0.6662, 0.6668, 0.546], ["Si", 0.833, 0.9997, 0.5456], ["Si", 0.6662, 0.1667, 0.5455], ["Si", 0.8333, 0.5008, 0.5453], ["Si", 0.9998, 0.8334, 0.5458], ["Si", 0.0001, 0.3329, 0.5455], ["C", 0.1667, 0.5, 0.5318], ["C", 0.3333, 0.8333, 0.5318], ["C", 0.1667, 1.0, 0.5318], ["C", 0.3333, 0.3333, 0.5318], ["C", 0.5, 0.6667, 0.5318], ["C", 0.5, 0.1667, 0.5318], ["C", 0.6667, 0.5, 0.5318], ["C", 0.8333, 0.8333, 0.5318], ["C", 0.6667, 1.0, 0.5318], ["C", 0.8333, 0.3333, 0.5318], ["C", 0.0, 0.6667, 0.5318], ["C", 0.0, 0.1667, 0.5318], ["Si", 0.1667, 0.5, 0.4903], ["Si", 0.3333, 0.8333, 0.4903], ["Si", 0.1667, 1.0, 0.4903], ["Si", 0.3333, 0.3333, 0.4903], ["Si", 0.5, 0.6667, 0.4903], ["Si", 0.5, 0.1667, 0.4903], ["Si", 0.6667, 0.5, 0.4903], ["Si", 0.8333, 0.8333, 0.4903], ["Si", 0.6667, 1.0, 0.4903], ["Si", 0.8333, 0.3333, 0.4903], ["Si", 0.0, 0.6667, 0.4903], ["Si", 0.0, 0.1667, 0.4903], ["C", 0.1667, 0.6667, 0.4765], ["C", 0.3333, 0.0, 0.4765], ["C", 0.1667, 0.1667, 0.4765], ["C", 0.3333, 0.5, 0.4765], ["C", 0.5, 0.8333, 0.4765], ["C", 0.5, 0.3333, 0.4765], ["C", 0.6667, 0.6667, 0.4765], ["C", 0.8333, 0.0, 0.4765], ["C", 0.6667, 0.1667, 0.4765], ["C", 0.8333, 0.5, 0.4765], ["C", 0.0, 0.8333, 0.4765], ["C", 0.0, 0.3333, 0.4765], ["Si", 0.1667, 0.6667, 0.4351], ["Si", 0.3333, 0.0, 0.4351], ["Si", 0.1667, 0.1667, 0.4351], ["Si", 0.3333, 0.5, 0.4351], ["Si", 0.5, 0.8333, 0.4351], ["Si", 0.5, 0.3333, 0.4351], ["Si", 0.6667, 0.6667, 0.4351], ["Si", 0.8333, 0.0, 0.4351], ["Si", 0.6667, 0.1667, 0.4351], ["Si", 0.8333, 0.5, 0.4351], ["Si", 0.0, 0.8333, 0.4351], ["Si", 0.0, 0.3333, 0.4351], ["C", 1.0, 0.5, 0.4214], ["C", 0.1667, 0.8333, 0.4214], ["C", 0.0, 0.0, 0.4214], ["C", 0.1667, 0.3333, 0.4214], ["C", 0.3333, 0.6667, 0.4214], ["C", 0.3333, 0.1667, 0.4214], ["C", 0.5, 0.5, 0.4214], ["C", 0.6667, 0.8333, 0.4214], ["C", 0.5, 1.0, 0.4214], ["C", 0.6667, 0.3333, 0.4214], ["C", 0.8333, 0.6667, 0.4214], ["C", 0.8333, 0.1667, 0.4214], ["Si", 1.0, 0.5, 0.3799], ["Si", 0.1667, 0.8333, 0.3799], ["Si", 0.0, 0.0, 0.3799], ["Si", 0.1667, 0.3333, 0.3799], ["Si", 0.3333, 0.6667, 0.3799], ["Si", 0.3333, 0.1667, 0.3799], ["Si", 0.5, 0.5, 0.3799], ["Si", 0.6667, 0.8333, 0.3799], ["Si", 0.5, 1.0, 0.3799], ["Si", 0.6667, 0.3333, 0.3799], ["Si", 0.8333, 0.6667, 0.3799], ["Si", 0.8333, 0.1667, 0.3799], ["C", 0.1667, 0.6667, 0.3661], ["C", 0.3333, 0.0, 0.3661], ["C", 0.1667, 0.1667, 0.3661], ["C", 0.3333, 0.5, 0.3661], ["C", 0.5, 0.8333, 0.3661], ["C", 0.5, 0.3333, 0.3661], ["C", 0.6667, 0.6667, 0.3661], ["C", 0.8333, 0.0, 0.3661], ["C", 0.6667, 0.1667, 0.3661], ["C", 0.8333, 0.5, 0.3661], ["C", 0.0, 0.8333, 0.3661], ["C", 0.0, 0.3333, 0.3661], ["H", 0.1667, 0.6667, 0.3426], ["H", 0.3333, 0.0, 0.3426], ["H", 0.1667, 0.1667, 0.3426], ["H", 0.3333, 0.5, 0.3426], ["H", 0.5, 0.8333, 0.3426], ["H", 0.5, 0.3333, 0.3426], ["H", 0.6667, 0.6667, 0.3426], ["H", 0.8333, 0.0, 0.3426], ["H", 0.6667, 0.1667, 0.3426], ["H", 0.8333, 0.5, 0.3426], ["H", 0.0, 0.8333, 0.3426], ["H", 0.0, 0.3333, 0.3426], ["Si", 0.0047, 0.4995, 0.9994], ["Si", 0.1662, 0.8316, 0.0001], ["Si", 0.0017, 0.9998, 0.0001], ["Si", 0.1663, 0.3301, 0.9992], ["Si", 0.3328, 0.669, 0.9982], ["Si", 0.3347, 0.1669, 0.0012], ["Si", 0.5005, 0.5001, 0.9996], ["Si", 0.6661, 0.8337, 0.0002], ["Si", 0.5032, 0.0027, 0.9984], ["Si", 0.6669, 0.3319, 0.0007], ["Si", 0.8323, 0.6676, 0.0004], ["Si", 0.836, 0.1669, 0.0007], ["C", 0.1667, 0.6661, 0.0141], ["C", 0.3346, 0.9991, 0.0131], ["C", 0.1668, 0.1656, 0.014], ["C", 0.3329, 0.4999, 0.012], ["C", 0.4999, 0.8345, 0.0128], ["C", 0.5019, 0.3339, 0.0141], ["C", 0.6663, 0.6666, 0.0141], ["C", 0.8354, 0.0004, 0.0137], ["C", 0.6689, 0.1674, 0.0137], ["C", 0.8354, 0.5006, 0.0124], ["C", 0.9995, 0.8329, 0.0135], ["C", 0.0022, 0.3332, 0.0137], ["Si", 0.1668, 0.6664, 0.055], ["Si", 0.3338, 0.9993, 0.0548], ["Si", 0.1661, 0.1663, 0.0552], ["Si", 0.3331, 0.5001, 0.0543], ["Si", 0.4995, 0.8334, 0.0545], ["Si", 0.5004, 0.3335, 0.0553], ["Si", 0.6663, 0.6666, 0.0552], ["Si", 0.8339, 0.0001, 0.0551], ["Si", 0.6667, 0.1666, 0.0551], ["Si", 0.8339, 0.5003, 0.0548], ["Si", 0.9996, 0.8331, 0.0551], ["Si", 0.0008, 0.3336, 0.0551], ["C", 0.1667, 0.5, 0.0689], ["C", 0.3333, 0.8333, 0.0689], ["C", 0.1667, 1.0, 0.0689], ["C", 0.3333, 0.3333, 0.0689], ["C", 0.5, 0.6667, 0.0689], ["C", 0.5, 0.1667, 0.0689], ["C", 0.6667, 0.5, 0.0689], ["C", 0.8333, 0.8333, 0.0689], ["C", 0.6667, 1.0, 0.0689], ["C", 0.8333, 0.3333, 0.0689], ["C", 0.0, 0.6667, 0.0689], ["C", 0.0, 0.1667, 0.0689], ["Si", 0.1667, 0.5, 0.1104], ["Si", 0.3333, 0.8333, 0.1104], ["Si", 0.1667, 1.0, 0.1104], ["Si", 0.3333, 0.3333, 0.1104], ["Si", 0.5, 0.6667, 0.1104], ["Si", 0.5, 0.1667, 0.1104], ["Si", 0.6667, 0.5, 0.1104], ["Si", 0.8333, 0.8333, 0.1104], ["Si", 0.6667, 1.0, 0.1104], ["Si", 0.8333, 0.3333, 0.1104], ["Si", 0.0, 0.6667, 0.1104], ["Si", 0.0, 0.1667, 0.1104], ["C", 0.1667, 0.6667, 0.1242], ["C", 0.3333, 0.0, 0.1242], ["C", 0.1667, 0.1667, 0.1242], ["C", 0.3333, 0.5, 0.1242], ["C", 0.5, 0.8333, 0.1242], ["C", 0.5, 0.3333, 0.1242], ["C", 0.6667, 0.6667, 0.1242], ["C", 0.8333, 0.0, 0.1242], ["C", 0.6667, 0.1667, 0.1242], ["C", 0.8333, 0.5, 0.1242], ["C", 0.0, 0.8333, 0.1242], ["C", 0.0, 0.3333, 0.1242], ["Si", 0.1667, 0.6667, 0.1656], ["Si", 0.3333, 0.0, 0.1656], ["Si", 0.1667, 0.1667, 0.1656], ["Si", 0.3333, 0.5, 0.1656], ["Si", 0.5, 0.8333, 0.1656], ["Si", 0.5, 0.3333, 0.1656], ["Si", 0.6667, 0.6667, 0.1656], ["Si", 0.8333, 0.0, 0.1656], ["Si", 0.6667, 0.1667, 0.1656], ["Si", 0.8333, 0.5, 0.1656], ["Si", 0.0, 0.8333, 0.1656], ["Si", 0.0, 0.3333, 0.1656], ["C", 1.0, 0.5, 0.1792], ["C", 0.1667, 0.8333, 0.1792], ["C", 0.0, 0.0, 0.1792], ["C", 0.1667, 0.3333, 0.1792], ["C", 0.3333, 0.6667, 0.1792], ["C", 0.3333, 0.1667, 0.1792], ["C", 0.5, 0.5, 0.1792], ["C", 0.6667, 0.8333, 0.1792], ["C", 0.5, 1.0, 0.1792], ["C", 0.6667, 0.3333, 0.1792], ["C", 0.8333, 0.6667, 0.1792], ["C", 0.8333, 0.1667, 0.1792], ["Si", 1.0, 0.5, 0.2208], ["Si", 0.1667, 0.8333, 0.2208], ["Si", 0.0, 0.0, 0.2208], ["Si", 0.1667, 0.3333, 0.2208], ["Si", 0.3333, 0.6667, 0.2208], ["Si", 0.3333, 0.1667, 0.2208], ["Si", 0.5, 0.5, 0.2208], ["Si", 0.6667, 0.8333, 0.2208], ["Si", 0.5, 1.0, 0.2208], ["Si", 0.6667, 0.3333, 0.2208], ["Si", 0.8333, 0.6667, 0.2208], ["Si", 0.8333, 0.1667, 0.2208], ["C", 0.1667, 0.6667, 0.2346], ["C", 0.3333, 0.0, 0.2346], ["C", 0.1667, 0.1667, 0.2346], ["C", 0.3333, 0.5, 0.2346], ["C", 0.5, 0.8333, 0.2346], ["C", 0.5, 0.3333, 0.2346], ["C", 0.6667, 0.6667, 0.2346], ["C", 0.8333, 0.0, 0.2346], ["C", 0.6667, 0.1667, 0.2346], ["C", 0.8333, 0.5, 0.2346], ["C", 0.0, 0.8333, 0.2346], ["C", 0.0, 0.3333, 0.2346], ["H", 0.1667, 0.6667, 0.258], ["H", 0.3333, 0.0, 0.258], ["H", 0.1667, 0.1667, 0.258], ["H", 0.3333, 0.5, 0.258], ["H", 0.5, 0.8333, 0.258], ["H", 0.5, 0.3333, 0.258], ["H", 0.6667, 0.6667, 0.258], ["H", 0.8333, 0.0, 0.258], ["H", 0.6667, 0.1667, 0.258], ["H", 0.8333, 0.5, 0.258], ["H", 0.0, 0.8333, 0.258], ["H", 0.0, 0.3333, 0.258], ["O", 0.1621, 0.8149, 0.6366], ["Zr", 0.9634, 0.6151, 0.6637], ["O", 0.3564, 0.3097, 0.9089], ["O", 0.7942, 0.8402, 0.908], ["O", 0.0072, 0.6786, 0.7467], ["O", 0.2896, 0.9921, 0.688], ["O", 0.3956, 0.0832, 0.8064], ["O", 0.798, 0.142, 0.7354], ["O", 0.125, 0.2544, 0.7407], ["O", 0.1363, 0.5718, 0.8494], ["O", 0.2974, 0.8289, 0.7367], ["O", 0.8444, 0.3064, 0.9198], ["O", 0.8654, 0.9958, 0.7721], ["Ga", 0.679, 0.1688, 0.9439], ["O", 0.8037, 0.6686, 0.8615], ["Zr", 0.934, 0.3995, 0.8302], ["O", 0.0833, 0.9818, 0.7425], ["O", 0.5026, 0.0002, 0.6376], ["Ga", 0.4958, 0.8996, 0.73], ["O", 0.8281, 0.1646, 0.6363], ["O", 0.1495, 0.3055, 0.963], ["Zr", 0.3756, 0.9919, 0.8881], ["O", 0.233, 0.3911, 0.8607], ["O", 0.3525, 0.1625, 0.6376], ["Ga", 0.4542, 0.4866, 0.6747], ["Ga", 0.8623, 0.7173, 0.8239], ["Ga", 0.9943, 0.183, 0.6585], ["O", 0.4871, 0.588, 0.8765], ["O", 0.8369, 0.6781, 0.6375], ["O", 0.162, 0.4908, 0.9143], ["O", 0.67, 0.5673, 0.7503], ["Ga", 0.2195, 0.047, 0.828], ["Ga", 0.5484, 0.2487, 0.6623], ["O", 0.1483, 0.6891, 0.6887], ["Ga", 0.6423, 0.6971, 0.7264], ["O", 0.5369, 0.0376, 0.7595], ["O", 0.0332, 0.3515, 0.8012], ["Zr", 0.1317, 0.8601, 0.7163], ["O", 0.4418, 0.3061, 0.6854], ["Ga", 0.1621, 0.4137, 0.7145], ["O", 0.3284, 0.172, 0.9659], ["Ga", 0.1712, 0.6696, 0.759], ["O", 0.8398, 0.1761, 0.9645], ["Ga", 0.6591, 0.4914, 0.9473], ["O", 0.9106, 0.2256, 0.8587], ["O", 0.2505, 0.765, 0.7947], ["Zr", 0.2839, 0.5845, 0.8815], ["Ga", 0.7721, 0.225, 0.8848], ["O", 0.4684, 0.1939, 0.8607], ["Ga", 0.8207, 0.5402, 0.7364], ["O", 0.7133, 0.7174, 0.8021], ["Ga", 0.0135, 0.3276, 0.9392], ["O", 0.3189, 0.6764, 0.963], ["O", 0.8198, 0.6679, 0.963], ["Ga", 0.4321, 0.9389, 0.7935], ["O", 0.5118, 0.8883, 0.6903], ["O", 0.3359, 0.5145, 0.6984], ["O", 0.9507, 0.6043, 0.8179], ["O", 0.769, 0.3551, 0.7457], ["Ga", 0.0718, 0.2151, 0.8723], ["O", 0.0192, 0.495, 0.9631], ["O", 0.3236, 0.7826, 0.8985], ["O", 0.9793, 0.9958, 0.6376], ["Zr", 0.9389, 0.0718, 0.7236], ["Ga", 0.7207, 0.1937, 0.7674], ["O", 0.5719, 0.9075, 0.8089], ["Ga", 0.0338, 0.9956, 0.7803], ["O", 0.0432, 0.1887, 0.9118], ["O", 0.6754, 0.8386, 0.9648], ["O", 0.6799, 0.356, 0.6356], ["O", 0.5962, 0.0963, 0.902], ["Ga", 0.5582, 0.2429, 0.8236], ["O", 0.4913, 0.4959, 0.6366], ["O", 0.5585, 0.4135, 0.8201], ["Zr", 0.1943, 0.3498, 0.7796], ["O", 0.8262, 0.0301, 0.6813], ["Ga", 0.2616, 0.1413, 0.6739], ["O", 0.6755, 0.5123, 0.9073], ["O", 0.154, 0.8189, 0.9646], ["O", 0.0093, 0.6456, 0.9069], ["O", 0.5205, 0.0254, 0.9628], ["Zr", 0.165, 0.6825, 0.9368], ["Ga", 0.6801, 0.8637, 0.7853], ["Zr", 0.4018, 0.3508, 0.8693], ["O", 0.6721, 0.8485, 0.638], ["O", 0.9764, 0.7964, 0.6853], ["Ga", 0.8115, 0.2954, 0.7077], ["O", 0.1527, 0.317, 0.6377], ["Ga", 0.5758, 0.5296, 0.7889], ["O", 0.7874, 0.385, 0.8637], ["Zr", 0.1977, 0.1522, 0.9346], ["O", 0.0022, 0.9928, 0.9628], ["O", 0.2419, 0.9, 0.8496], ["Zr", 0.3229, 0.8175, 0.664], ["Zr", 0.8137, 0.8291, 0.6683], ["O", 0.6531, 0.1812, 0.6837], ["O", 0.6303, 0.6418, 0.6879], ["O", 0.5681, 0.7888, 0.7494], ["Ga", 0.8275, 0.8449, 0.9465], ["O", 0.6689, 0.3337, 0.9632], ["O", 0.1618, 0.5026, 0.7501], ["Ga", 0.6651, 0.0291, 0.6622], ["O", 0.9982, 0.501, 0.635], ["O", 0.8346, 0.487, 0.6974], ["Ga", 0.8469, 0.5498, 0.8873], ["O", 0.5094, 0.4968, 0.9639], ["O", 0.3355, 0.6835, 0.6365], ["Ga", 0.1474, 0.7281, 0.8298], ["O", 0.0313, 0.8892, 0.8128], ["O", 0.245, 0.011, 0.9126], ["O", 0.1808, 0.1631, 0.7973], ["O", 0.397, 0.4978, 0.783], ["O", 0.7268, 0.2574, 0.8064], ["O", 0.9883, 0.3129, 0.6939], ["Ga", 0.6753, 0.6787, 0.8892], ["O", 0.1934, 0.1443, 0.8587], ["O", 0.0986, 0.1324, 0.6876], ["O", 0.8186, 0.8541, 0.7167]]}, "definitions": "The barrier for holes is the channel's valence edge less the insulator's, and that for electrons is the insulator's conduction edge less the channel's. By our own rule, the glass's valence edge passes over one filled level for every 20 anions, which in oxides usually puts it 0.2 to 0.7 eV under the highest, and with nitrogen can put it further. Its conduction edge passes over up to as many empty levels that are spread over fewer than ten atoms.", "run_times": ["r²SCAN and HSE06 on the channel's crystal (8 atoms): 8 s on 16 vCPUs (Intel Xeon).", "melt, quench and vibrations of the glass with PET-MAD, 6 runs (114 atoms): 2,698 to 2,878 s each on 4 vCPUs (AMD EPYC).", "r²SCAN relaxation of the glass in the DFT code, 6 runs (114 atoms): 90 to 799 s each on 16 vCPUs (AMD EPYC, Intel Xeon).", "levels of the glass in the DFT code, once with HSE06 and twice with dielectric-dependent PBE0, 6 runs (114 atoms): 331 to 737 s each on 16 vCPUs (AMD EPYC, Intel Xeon).", "melt and quench of the insulator on the channel with PET-MAD, 10 runs (286 atoms): 660 to 1,537 s each on 16 vCPUs (AMD EPYC, Intel Xeon).", "r²SCAN relaxation of the stack in the DFT code, 10 runs (382 atoms): 188 to 759 s each on 16 vCPUs (AMD EPYC, Intel Xeon)."]}